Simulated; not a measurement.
{"formula": "Cu3VS4", "space_group": "P-43m", "property": "the optical frequencies, with the atoms that move in each", "method": {"name": "lattice dynamics at Γ, starting from the crystal as relaxed in r²SCAN", "program": "our DFT code", "run_in": "r²SCAN", "as_run": ["Our DFT code calculated the vibrations at Γ by perturbation theory in r²SCAN, for the relaxed crystal."], "in_general": "The harmonic frequencies at the zone centre of the primitive cell are calculated in the ground state's own method and magnetic order, for a metal or an insulator. They leave out the longitudinal shift, anharmonicity and the rest of the zone, so they can't show that a crystal is stable. Against 15 or more crystals' measurements, r²SCAN's and HSE06's highest frequency was typically 2 or 3% off, more if soft. Our DFT code gives the force constants, or VASP the forces on displaced atoms, from which our own scripts take them. The scripts impose the crystal's symmetry and the acoustic sum rule, and find the modes."}, "notes": ["Our DFT code calculated the vibrations at Γ by perturbation theory in r²SCAN, for the relaxed crystal."], "structure": {"cell": {"a": 5.377}, "sites": [["Cu", "3c", 0, 0.5, 0.5], ["V", "1b", 0.5, 0.5, 0.5], ["S", "4e", 0.2634, 0.2634, 0.2634]], "relaxed_in": "r²SCAN", "starting_structure": "a measured one from the Crystallography Open Database"}, "values": {"lowest_optical_vibration_at_Γ_in_cm⁻¹": 93, "highest_vibration_at_Γ_without_the_longitudinal_shift_in_cm⁻¹": 452}, "notes_on_the_results": {"notes": ["Optical vibrations at Γ in cm⁻¹, each with the element that has the largest share of its kinetic energy: 93 (×3, 85% Cu), 158 (×3, 91% Cu), 211 (×3, 40% Cu), 270 (×3, 85% S), 292 (×3, 83% S), 312 (×2, 100% S), 396 (100% S), 452 (×3, 51% V). In a polar crystal these are the transverse frequencies.", "Each element's frequency in cm⁻¹, if one of its atoms moved in every primitive cell, all in step, with the other atoms held, as a root mean square over sites and directions: Cu 160, V 344 and S 301. The root mean square of all the frequencies at Γ, with the three acoustic ones as zero, is 264 cm⁻¹."]}, "run_times": {"this_calculation": ["Our DFT code, r²SCAN DFPT Γ-point phonons with their ground state (8 atoms, 5×5×5 k-mesh): 33 s on 16 vCPUs (AMD EPYC)."]}}